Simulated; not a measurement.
{"formula": "Zr5Ru6Sn", "space_group": "Immm", "property": "relaxed structure and formation energy", "method": {"name": "r²SCAN", "program": "dft", "known_error": "On alloys and other crystals with few anions or none in our tests, it missed measured formation enthalpies by 0.05 eV per atom and volumes by 1.5% on average. Its competing phases and elements may have used any of our builds. Put on one zero, their energies agreed within 0.13 meV per atom in nine of ten, but about one magnetic run in fifty ended in another state."}, "notes": ["A learned potential took the relaxation's first steps, and DFT finished it. No distortion of lower symmetry was looked for, except any that an order of spins or orbitals brings, so the crystal may be unstable against one.", "The values with spin–orbit coupling rest on a further run, with no atom moved. All the others leave it out.", "The hull is built from a list of measured and predicted phases of these elements, in the same method. Most of those were relaxed by a learned potential and then loosely by DFT, which in a few left the potential's cell as it was.", "In our tests the cohesive energies of 22 transition metals missed by 0.4 eV per atom on average, and a compound carries its elements' errors in proportion.", "The states at the Fermi level are averaged over about 0.1 eV.", "A label such as Zr1 counts that element's sites, in the structure's order.", "The formation energy is relative to ω-Zr (lower in r²SCAN than its usual form), hcp Ru and grey Sn.", "Our list of phases has no other structure of this formula, so none was compared.", "r²SCAN puts grey tin, the reference for Sn, about 0.1 eV per atom too far below white tin, the metal (against the real difference in Mehl et al., arXiv:2010.07168). So a metal's formation energy can be about 0.1 eV too high for each Sn atom, as our fit to measured intermetallics also finds, with a wide scatter. That changes its energy above the hull only where elemental Sn is a competing phase."], "values": {"formation_energy_eV_per_atom": -0.686, "energy_above_hull_meV_per_atom": 12, "cohesive_energy_eV_per_atom": 6.48, "band_gap_eV": 0.0, "states_at_fermi_level_per_eV_per_atom": 0.14, "unenhanced_sommerfeld_coefficient_mJ_per_K2_per_mol_of_atoms": 0.33, "density_g_per_cm3": 9.54, "volume_Å3_per_atom": 17.14, "magnetic_order": "none", "formation_energy_with_spin_orbit_eV_per_atom": -0.685, "band_gap_with_spin_orbit_eV": 0.0, "states_at_fermi_level_with_spin_orbit_per_eV_per_atom": 0.14, "dimensions_of_bonding": 3, "is_polar": false, "nearest_neighbours_Å": {"Zr–Ru": 2.77, "Ru–Sn": 2.83}, "neighbours": {"Zr1": "8 Ru (4 at 2.79 and 4 at 2.82 Å), 2 Sn at 3.25 Å and 4 Zr at 3.27 Å", "Zr2": "8 Ru (2 at 2.77, 4 at 2.82 and 2 at 2.86 Å), 2 Sn at 3.19 Å and 4 Zr (2 at 3.25 and 2 at 3.28 Å)", "Zr3": "8 Ru (2 at 2.79, 4 at 2.80 and 2 at 2.82 Å) and 6 Zr (2 at 3.25, 2 at 3.27 and 2 at 3.28 Å)", "Ru1": "6 Zr (2 at 2.77, 2 at 2.79 and 2 at 2.82 Å), 2 Sn at 2.83 Å and 6 Ru (1 at 3.17, 4 at 3.26 and 1 at 3.33 Å)", "Ru2": "7 Zr at 2.79 to 2.86 Å, 1 Sn at 2.84 Å and 6 Ru at 3.22 to 3.28 Å", "Sn": "8 Ru (4 at 2.83 and 4 at 2.84 Å) and 6 Zr (4 at 3.19 and 2 at 3.25 Å)"}, "lowest_mixture_of_other_formulas": [{"formula": "ZrRu", "space_group": "Pm-3m", "share_of_atoms": 0.667, "formation_energy_eV_per_atom": -0.72, "structure_is_from": "the Materials Project"}, {"formula": "Ru2ZrSn", "space_group": "Fm-3m", "share_of_atoms": 0.333, "formation_energy_eV_per_atom": -0.655, "structure_is_from": "the Materials Project"}], "energy_above_that_mixture_meV_per_atom": 12}, "structure": {"cell": {"a": 4.589, "b": 6.499, "c": 13.792}, "sites": [["Zr", "2a", 0, 0, 0], ["Zr", "4i", 0, 0, 0.3389], ["Zr", "4j", 0.5, 0, 0.1687], ["Ru", "4h", 0, 0.2559, 0.5], ["Ru", "8l", 0, 0.2477, 0.1678], ["Sn", "2d", 0.5, 0, 0.5]], "relaxed_in": "r²SCAN", "before_relaxation": {"source": "a guess, made by putting other elements into another crystal's structure, and relaxing or resizing it with learned potentials", "space_group": "Immm", "cell": {"a": 4.596, "b": 6.511, "c": 13.789}, "sites": [["Zr", "2a", 0, 0, 0], ["Zr", "4i", 0, 0, 0.3384], ["Zr", "4j", 0.5, 0, 0.1678], ["Ru", "4h", 0, 0.2528, 0.5], ["Ru", "8l", 0, 0.2493, 0.1668], ["Sn", "2d", 0.5, 0, 0.5]]}}, "notes_on_the_results": {"notes": ["The relaxed crystal is itself among the listed phases, one built by analogy with a form of MgZr₅Ru₆.", "No lower state came from starting with parallel spins.", "It has no gap, as the valence and conduction bands overlap, by at least 0.35 eV.", "With spin–orbit coupling it has no gap, as the valence and conduction bands overlap by at least 0.34 eV. Without it there is none, as they overlap by at least 0.35 eV. The two overlaps come from different k-points, so a change in them needn't all be the coupling's."]}, "run_times": {"relaxation_and_ground_state": ["The learned potential PET-MAD, first guess at the structure, which DFT may not use (12 atoms): 9 s on 4 vCPUs (AMD EPYC).", "r²SCAN single point, 4 runs (12 atoms): from 10 s (160 k-points, light settings) to 26 s (160 k-points, spin-polarised, light settings) on 4 vCPUs (AMD EPYC), summing to 75 s.", "r²SCAN single point (12 atoms, 480 k-points): 5 s on 16 vCPUs (AMD EPYC).", "r²SCAN relaxation (12 atoms, 192 k-points, 5 steps): 13 s on 16 vCPUs (AMD EPYC).", "r²SCAN single point with band energies, 4 runs (12 atoms, 240 k-points): from 8 s (bands at 47 k-points) to 36 s (bands at 601 k-points) on 16 vCPUs (AMD EPYC), summing to 68 s.", "r²SCAN single point with density of states (12 atoms, 135 k-points, 1,080-point k-mesh for the density of states): 12 s on 16 vCPUs (AMD EPYC).", "r²SCAN+SOC single point with density of states (12 atoms, 135 k-points, 1,080-point k-mesh for the density of states): 40 s on 16 vCPUs (AMD EPYC).", "r²SCAN+SOC single point with band energies (12 atoms, 135 k-points, bands at 13 k-points): 14 s on 16 vCPUs (AMD EPYC).", "Together these used 46 vCPU-minutes."]}}